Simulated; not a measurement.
{"formula": "CaSnP", "space_group": "P4/nmm", "property": "optical response and colour of a metal", "method": {"name": "r²SCAN+rVV10", "program": "dft", "known_error": "In our tests on 21 metals, its reflectance near 633 nm missed the measured one by 4 percentage points in the median, but by 19 to 28 in copper, TiN and AuAl₂, and in an earlier test by 38 in VN."}, "notes": ["The spectrum is that of independent particles, without local fields or spin–orbit coupling. The free electrons' damping isn't calculated, but taken as 0.1 eV. The transitions between bands are smeared by 0.1 eV, and their lifetimes, which would smooth peaks and dips, are left out.", "The lowest plasmon is taken as the first energy at which ε₁ rises through zero with an ε₂ under 2, or under 5 if that zero is sharp. The strongest peak of energy loss can lie far higher."], "values": {"unscreened_plasma_energy_of_free_electrons_eV": 4.49, "least_unscreened_plasma_energy_over_polarisations_eV": 1.85, "polarisation_of_plasmon_and_onset": "across c", "lowest_plasmon_eV": 1.76, "interband_onset_eV": null, "width_of_clear_window_above_plasmon_eV": 0.0, "reflectance_percent": {"450 nm": 35, "550 nm": 41, "633 nm": 38, "650 nm": 35}, "permittivity_at_633_nm": {"ε1": 7.2, "ε2": 7.8}, "dip_in_reflectance": {"wavelength_nm": 690, "reflectance_percent": 29}, "interband_ε2": {"0.5 eV": 2.1, "0.75 eV": 2.5, "1 eV": 6.1, "1.25 eV": 11, "1.5 eV": 5.5, "2 eV": 7.9, "3 eV": 8.8, "5 eV": 9.9}, "colour_CIELAB": {"L*": 70, "a*": -3, "b*": 5, "C*": 6}, "sunlight_absorbed_by_an_opaque_piece_percent": 53, "daylight_through_a_10_nm_film_percent": 40, "width_of_hyperbolic_range_eV": 0.49, "absorption_of_a_small_sphere_in_water_um2_per_um3": {"400 to 700 nm": 19, "700 to 1350 nm": 11}, "mean_interband_ε2_from_800_to_2500_nm": 5.9}, "structure": {"origin_choice": 2, "cell": {"a": 4.162, "c": 8.775}, "sites": [["Ca", "2c", 0.25, 0.25, 0.1587], ["Sn", "2c", 0.25, 0.25, 0.5504], ["P", "2c", 0.25, 0.25, 0.8306]], "relaxed_in": "r²SCAN+rVV10", "starting_structure": "a calculated one, made by putting other elements into a structure from the Materials Project or the Crystallography Open Database and relaxing it with the learned potential PET-OMat"}, "ground_state": {"method": "r²SCAN+rVV10", "program": "dft", "energy_above_hull_meV_per_atom": 0, "magnetic_order": "none"}, "notes_on_the_results": {"notes": ["A reflectance is a flat surface's at normal incidence, and the colour is that of its mirror reflection in daylight. They and ε are means over polarisations. The film is free-standing, and the sunlight is AM1.5G. The sphere is far smaller than the wavelength, and a value for a range is a mean over photon energy. The dip is the lowest clear local minimum from 390 to 750 nm, and its place is only rough.", "The crystal is so anisotropic that the film is calculated from the whole tensor of ε, and not from its mean. The film's value is the daylight that passes through flat grains which are much wider than the wavelength, averaged over all their orientations, for unpolarised light that falls face on. A single crystal 10 nm thick would pass 37 to 48%, depending on its orientation. A film whose grains are far smaller than its thickness would pass 40%, by Bruggeman's effective medium. We haven't tested either model of the grains against a measured film, and grains of a size between them can give a value outside both.", "The free electrons' plasma energy is 4.49 eV (5.3 across c and 1.9 along c). The plasmon is given for light polarised across c, where the crystal conducts best. With the transitions between bands, the lowest plasmon lies at 1.76 eV, where that polarisation's ε₁ rises through zero and ε₂, with the free electrons' part, is 4.2. With such a loss a zero counts only if its width is under a fifth of its energy, and this one's width is 0.25 eV, which depends on the assumed damping. By axis, the lowest plasmons are: 1.76 eV across c and none under 8 eV (a zero at 0.45 eV is too damped) along c.", "Up to 8 eV, the mean ε₂ of the transitions between bands has local peaks of 12 at 1.2 eV, 12 at 2.6 eV and 13 at 4.3 eV. For light polarised across c, the ε₂ of the transitions between bands is already over 1 at 0.3 eV, the lowest energy that is looked at, so no onset is given. It is over 1 at the plasmon, so no clear window, in which it would stay under 1, opens there.", "Between 0.5 and 5 eV, a small sphere of it in water absorbs with its most prominent peak at 1.68 eV, where its cross-section for each volume is 30 μm² per μm³ and ε is −2.9 + 4.0i for the polarisation that absorbs most. By 5 eV that cross-section has risen further, to 45. The sphere's plasmon needs ε₁ near −3.5 and a small ε₂.", "From 0.51 eV to 1.00 eV the crystal is hyperbolic: ε₁ is negative for one polarisation and positive for another, and in both larger in size than ε₂. The loss matters least at 0.77 eV, where ε is −33 + 8.8i across c and 11 + 3.2i along c. Its lower end is set by the positive ε₁, and just beyond it ε is 2.9 + 3.1i along c. Its upper end is set by the negative ε₁, and just beyond it ε is −9.8 + 11i across c. The next widest such range is from 1.38 to 1.63 eV."]}, "run_times": {"this_property": ["r²SCAN+rVV10 single point with independent-particle optics (6 atoms, 384 k-points, 192-point k-mesh for the optics, 83 bands, k·p interpolation between the k-points): 28 s on 4 vCPUs (AMD EPYC)."]}}